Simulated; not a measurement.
{"formula": "Ge3Sb2O9", "space_group": "P6_3/m", "property": "Seebeck coefficient against doping and temperature", "of": {"carriers": "electrons"}, "method": {"name": "Boltzmann equation at a constant relaxation time, on r²SCAN's bands with spin–orbit coupling and without rVV10", "program": "The DFT code and BoltzTraP2 26.3.1", "known_error": "In our only tests with gaps over 1 eV in r²SCAN, on three oxides and TiCoSb, whose gaps reach 2.2 eV, it fell short of all 14 measured coefficients, typically by a third. Our checks add no k-points between the lines that a note describes, so a value can occasionally be off by several times what they show, above all where many bands cross near an edge, as in a supercell."}, "notes": ["Each mass is that of one parabolic band with as many electrons and the same conductivity or Seebeck coefficient.", "The values without an axis are for grains of all orientations side by side.", "While one sign of carrier conducts, the coefficient depends on how the relaxation time changes with energy, and not on its length. The second set of values has scattering in proportion to the density of states, which in doped crystals missed measurements by more, nearly always falling short, and sometimes had the wrong sign.", "The highest power factor is sought among the dopings of 10¹⁷ to 10²¹ per cm³ that give the coefficient the carriers' own sign, and leave the Fermi level within 0.5 eV of the gap.", "Doping only moves the Fermi level in the static crystal's bands, which is crude at 10²¹ per cm³. Phonon drag and polarons are left out, and whether the crystal can be so doped or so heated isn't calculated.", "The remaining notes are on the crystal's structure and ground state.", "The gap in r²SCAN+rVV10 is typically 20 to 30% too narrow, by our tests."], "structure": {"cell": {"a": 7.061, "c": 9.54}, "sites": [["Ge", "6h", 0.0815, 0.29, 0.25], ["Sb", "4f", "1/3", "2/3", 0.5184], ["O", "6h", 0.2649, 0.1917, 0.25], ["O", "12i", 0.0976, 0.433, 0.0985]], "relaxed_in": "r²SCAN+rVV10", "starting_structure": "a measured one from the Crystallography Open Database"}, "values": {"net_doping_per_cm3": [1e+18, 1e+19, 1e+20, 1e+21], "seebeck_coefficient_microvolt_per_K": {"300 K": [-587, -389, -201, -52], "600 K": [-668, -469, -273, -89], "900 K": [-704, -506, -308, -113]}, "seebeck_coefficient_with_scattering_by_density_of_states_microvolt_per_K": {"300 K": [-534, -337, -155, null], "600 K": [-634, -436, -244, -86], "900 K": [-683, -485, -289, -105]}, "seebeck_coefficient_by_axis_microvolt_per_K": {"a": {"300 K": [-578, -380, -191, -45], "600 K": [-655, -457, -260, -80], "900 K": [-693, -495, -297, -106]}, "c": {"300 K": [-594, -396, -208, -56], "600 K": [-676, -478, -281, -94], "900 K": [-711, -513, -315, -117]}}, "conductivity_over_relaxation_time_1e18_per_ohm_m_s": {"300 K": [0.024, 0.24, 2.3, 19], "600 K": [0.021, 0.21, 2.1, 19], "900 K": [0.02, 0.2, 1.9, 17]}, "conductivity_over_relaxation_time_by_axis_1e18_per_ohm_m_s": {"a": {"300 K": [0.015, 0.15, 1.5, 10], "600 K": [0.013, 0.13, 1.2, 9.7], "900 K": [0.011, 0.11, 1.1, 8.9]}, "c": {"300 K": [0.041, 0.41, 4.0, 38], "600 K": [0.039, 0.39, 3.9, 36], "900 K": [0.037, 0.37, 3.7, 34]}}, "fermi_level_above_the_conduction_band_bottom_eV": {"300 K": [-0.11, -0.05, 0.02, 0.16], "600 K": [-0.28, -0.16, -0.03, 0.15], "900 K": [-0.47, -0.29, -0.1, 0.14]}, "conductivity_mass_in_electron_masses": {"300 K": [1.2, 1.2, 1.2, 1.5], "600 K": [1.3, 1.3, 1.3, 1.5], "900 K": [1.4, 1.4, 1.5, 1.6]}, "seebeck_mass_in_electron_masses": {"300 K": [2.1, 2.1, 2.1, 1.7], "600 K": [1.9, 1.9, 1.9, 1.6], "900 K": [1.7, 1.7, 1.7, 1.4]}, "highest_power_factor_over_relaxation_time_1e10_W_per_m_K2_s": {"300 K": 10, "600 K": 21, "900 K": 27}, "doping_at_that_power_factor_per_cm3": {"300 K": 2e+20, "600 K": 4e+20, "900 K": 5e+20}, "seebeck_coefficient_at_that_power_factor_microvolt_per_K": {"300 K": -147, "600 K": -169, "900 K": -178}, "gap_of_these_bands_eV": 3.63}, "ground_state": {"method": "r²SCAN+rVV10", "program": "dft", "energy_above_hull_meV_per_atom": 54, "magnetic_order": "none"}, "notes_on_the_results": {"notes": ["The bands have a gap of 3.63 eV, against a gap of 3.65 eV without spin–orbit coupling.", "Within 0.3 eV of their bottom, the conduction bands have minima at K (2 valleys). Valleys with a barrier of under 15 meV between them count as one. Where two bands cross, the interpolation can make the crossing look like a valley.", "The sums count the calculated bands' states within 1.2 eV of the band edges, with BoltzTraP2's limit on the Fermi function's argument (fd._FD_XMAX) set to 60. For the second set, our script finds the mean squared velocity at each energy in bins of 0.005 meV, on up to eight randomly shifted k-meshes.", "BoltzTraP2 interpolated the bands from 180 k-points that symmetry leaves distinct, and misses further points near the edges by about 1 meV. The crystal's lattice planes lie up to 9.5 Å apart, so each k-point near a band edge was put on a line of 16 across the zone, at right angles to those planes. As a check, the sums were repeated with lines of half as many, and with a Fourier series that is smoother from one line to the next, each time with other random shifts. That changes the given tables of Seebeck coefficients and conductivities by 4% or less, with a coefficient's size taken as at least 86 μV/K and at most 500. Any that it changes by over 5%, or doesn't give, is null, as is an axis's coefficient wherever its conductivity is. So is any mass or power factor that rests on one, or itself changes by over 10%, or whose best doping isn't settled."]}, "run_times": {"this_property": ["r²SCAN single point (28 atoms, 48 k-points): 13 s on 4 vCPUs (AMD EPYC).", "r²SCAN single point (28 atoms, 108 k-points): 10 s on 16 vCPUs (AMD EPYC).", "r²SCAN single point with band energies, 3 runs (28 atoms, 48 k-points): from 8 s (bands at 14 k-points) to 14 s (bands at 39 k-points) on 16 vCPUs (AMD EPYC), summing to 31 s.", "r²SCAN+SOC single point with band energies, 2 runs (28 atoms, 48 k-points): 32 s (bands at 18 k-points) and 82 s (bands at 89 k-points) on 16 vCPUs (AMD EPYC).", "r²SCAN+SOC single point with band energies (28 atoms, 48 k-points, bands at 115 k-points): 3.5 min on 16 vCPUs (Intel Xeon).", "BoltzTraP2, band interpolation and Boltzmann transport, 3 runs (28 atoms, 8 bands): from 8 s to 11 s (both of those: 180 irreducible k-points) on 4 vCPUs (AMD EPYC), summing to 28 s.", "BoltzTraP2, band interpolation and search for valleys (28 atoms, 8 bands, 71 irreducible k-points): 2 s on 4 vCPUs (AMD EPYC).", "Together these used 99 vCPU-minutes."]}}